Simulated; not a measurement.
{"formula": "CsGa2H3P2O10", "space_group": "P2_1/c", "property": "orbital make-up of the electronic states", "method": {"name": "r²SCAN, with Löwdin's projections of the states", "program": "our DFT code", "known_error": "In our tests on 61 crystals, our DFT code and VASP agreed within 0.05 eV on a centre and 1 point on a share nine times in ten, but another choice of orbitals often changes a share by 10 to 60% of itself, and typically moves a centre by 0.1 eV, or by 0.3 for an early metal's d and 0.7 for a metal's p."}, "notes": ["Our DFT code projects the states on free atoms' orbitals, made orthogonal by Löwdin's method, and our own script averages over energy, so counts and shares are approximate.", "A shell's centre is the mean energy of the middle 80% of its filled states, over all its element's atoms, and its marks are the means around their 10% and 90% points. Its count includes its share of the bonds, so a formally empty shell has one too.", "What a shell has below the lowest energy that is counted, as in the 2s bands of N, O and F, is left out, so its count can be short.", "Energies are from the valence-band top, and states are counted down to −12 eV, or −17 for Cs 5p and Ga 4s. A shell may have gaps between its marks, so its centre is a mean and needn't be a level. Weight in a distant band can pull a mark far out, and the centre too.", "The shares of the highest filled and the lowest empty state are means over any states that are degenerate with them. Those within 0.3 eV can differ, since a flatter band nearby can outweigh that state.", "The empty d shell of Cs isn't projected on, so the other atoms' shares take in part of that weight.", "These states are calculated without spin–orbit coupling, which would split Cs 5p.", "The remaining notes are on the crystal's structure and ground state.", "The gap in r²SCAN is typically 20 to 30% too narrow, by our tests."], "caution": "Some of these results are doubtful; see the notes after them.", "structure": {"cell": {"a": 4.519, "b": 5.994, "c": 16.068, "beta": 93.23}, "sites": [["Cs", "2a", 0, 0, 0], ["Ga", "4e", 0.0025, 0.1382, 0.747], ["H", "2d", 0.5, 0, 0.5], ["H", "4e", 0.3857, 0.6116, 0.3184], ["P", "4e", 0.4558, 0.6173, 0.1437], ["O", "4e", 0.1709, 0.6086, 0.3139], ["O", "4e", 0.246, 0.1135, 0.3009], ["O", "4e", 0.2877, 0.6726, 0.6675], ["O", "4e", 0.288, 0.0991, 0.66], ["O", "4e", 0.4698, 0.1403, 0.4477]], "relaxed_in": "r²SCAN", "starting_structure": "a calculated one from the Open Quantum Materials Database"}, "values": {"filled_shells": {"Cs 5p": {"electrons_per_atom": 6.0, "centre_eV": -5.45, "lower_mark_eV": -5.7, "upper_mark_eV": -4.3}, "Ga 4s": {"electrons_per_atom": 0.5, "centre_eV": -6.51, "lower_mark_eV": -8.6, "upper_mark_eV": -3.1}, "Ga 4p": {"electrons_per_atom": 0.8, "centre_eV": -4.57, "lower_mark_eV": -7.6, "upper_mark_eV": -2.0}, "H 1s": {"electrons_per_atom": 0.3, "centre_eV": -6.29, "lower_mark_eV": -8.8, "upper_mark_eV": -4.1}, "P 3p": {"electrons_per_atom": 1.1, "centre_eV": -4.91, "lower_mark_eV": -7.1, "upper_mark_eV": -2.5}, "O 2p": {"electrons_per_atom": 5.0, "centre_eV": -2.66, "lower_mark_eV": -6.5, "upper_mark_eV": -0.4}}, "shares_within_0.3_eV_of_the_valence_band_top_percent": {"O 2p": 98, "the rest": 2}, "shares_within_0.3_eV_of_the_conduction_band_bottom_percent": {"Ga 4s": 28, "O 2p": 6, "H 1s": 5, "Ga 4p": 1, "P 3p": 1, "the rest": 59}, "shares_of_the_highest_filled_state_percent": {"O 2p": 98, "the rest": 1}, "shares_of_the_lowest_empty_state_percent": {"Ga 4s": 27, "H 1s": 5, "O 2p": 4, "P 3p": 1, "the rest": 63}}, "ground_state": {"method": "r²SCAN", "program": "our DFT code", "energy_above_hull_meV_per_atom": 0, "magnetic_order": "none"}, "notes_on_the_results": {"notes": ["The highest energy at which Cs 5p holds most of the states is −5.41 eV, with no empty range between that and the next filled states.", "The rest of the states lies in shells that aren't named, such as most elements' outer s, or in no orbital, as between the atoms. At the conduction-band bottom it is so large that the named shells are a poor description. Most metals' empty p shells aren't projected on, so their neighbours' counts and shares take in part of that weight."]}, "run_times": {"this_property": ["Our DFT code, r²SCAN single point with density of states (36 atoms, 90 k-points, 480-point k-mesh for the density of states): 2.5 min on 16 vCPUs (Intel Xeon)."]}}